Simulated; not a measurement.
{"formula": "NdMn2O5", "space_group": "Pbam", "property": "orbital make-up of the electronic states", "method": {"name": "r²SCAN+U (U = 1.7 eV on Mn), with Löwdin's projections of the states", "program": "our DFT code", "known_error": "In our tests on eleven compounds of Cr to Ni, VASP's U, which acts on other orbitals than our DFT code's, gave the d states 1 to 9 points more of the valence edge, in one made the lowest empty state another band's, and moved the d states' centre up by up to 0.4 eV and the anion's p down by up to 0.6 in the five where those were compared, while another choice of orbitals often changes a share by 10 to 60% of itself."}, "notes": ["Our DFT code projects the states on free atoms' orbitals, made orthogonal by Löwdin's method, and our own script averages over energy, so counts and shares are approximate.", "A shell's centre is the mean energy of the middle 80% of its filled states, over all its element's atoms, and its marks are the means around their 10% and 90% points. Its count includes its share of the bonds, so a formally empty shell has one too.", "What a shell has below the lowest energy that is counted, as in the 2s bands of N, O and F, is left out, so its count can be short.", "Energies are from the valence-band top, and states are counted down to −12 eV. A shell may have gaps between its marks, so its centre is a mean and needn't be a level. Weight in a distant band can pull a mark far out, and the centre too.", "The U lowers the filled states of the shell that it acts on and raises the empty ones, so these figures depend on its size.", "The shares of the highest filled and the lowest empty state are means over any states that are degenerate with them. Those within 0.3 eV can differ, since a flatter band nearby can outweigh that state.", "The rest of the states lies in shells that aren't named, such as most elements' outer s, or in no orbital, as between the atoms. Most metals' empty p shells aren't projected on, so their neighbours' counts and shares take in part of that weight.", "The d shell of Nd is wide enough to take in part of the neighbours' states, so its weight in the filled states can be too high.", "The remaining notes are on the crystal's structure and ground state.", "Nd is calculated as trivalent, with its 4f electrons held in the core, so their moment and levels are left out. Its PAW file is pslibrary's, regenerated with an added f projector that was set by agreement with VASP.", "In our tests on oxides, the gap in r²SCAN with a U missed measured ones by 0.5 eV on average, and was about as often too wide as too narrow.", "r²SCAN+U can choose the wrong magnetic order, or give one to a crystal that really has none."], "caution": "The crystal's structure or ground state is in some doubt; see the notes after the results.", "structure": {"cell": {"a": 7.518, "b": 8.65, "c": 5.728}, "sites": [["Nd", "4g", 0.1414, 0.3275, 0], ["Mn", "4e", 0, 0, 0.2577], ["Mn", "4h", 0.0888, 0.6492, 0.5], ["O", "4f", 0, 0.5, 0.2781], ["O", "4g", 0.1566, 0.0515, 0], ["O", "4h", 0.1515, 0.0626, 0.5], ["O", "8i", 0.0977, 0.7943, 0.2494]], "relaxed_in": "r²SCAN+U (U = 1.7 eV on Mn)", "starting_structure": "a measured one from the Crystallography Open Database"}, "values": {"filled_shells": {"Nd 5d": {"electrons_per_atom": 1.2, "centre_eV": -3.3, "lower_mark_eV": -5.3, "upper_mark_eV": -1.4}, "Mn 3d": {"electrons_per_atom": 4.8, "centre_eV": -3.63, "lower_mark_eV": -5.6, "upper_mark_eV": -0.9}, "O 2p": {"electrons_per_atom": 5.0, "centre_eV": -2.86, "lower_mark_eV": -5.1, "upper_mark_eV": -0.8}}, "shares_within_0.3_eV_of_the_valence_band_top_percent": {"O 2p": 61, "Mn 3d": 34, "Nd 5d": 1, "the rest": 4}, "shares_within_0.3_eV_of_the_conduction_band_bottom_percent": {"Mn 3d": 55, "O 2p": 33, "Nd 5d": 3, "the rest": 8}, "shares_of_the_highest_filled_state_percent": {"O 2p": 60, "Mn 3d": 35, "the rest": 4}, "shares_of_the_lowest_empty_state_percent": {"Mn 3d": 58, "O 2p": 29, "Nd 5d": 3, "the rest": 9}}, "ground_state": {"method": "r²SCAN+U", "program": "our DFT code", "energy_above_hull_meV_per_atom": 0, "magnetic_order_without_4f_moments": "antiferromagnetic"}, "notes_on_the_results": {"notes": ["The remaining notes are on the crystal's structure and ground state.", "The electrons with a U may settle in several states, and this is the lowest that a search found in this cell."]}, "run_times": {"this_property": ["Our DFT code, r²SCAN+U single point with density of states (64 atoms, 60 k-points, 320-point k-mesh for the density of states, spin-polarised): 17 min on 16 vCPUs (AMD EPYC)."]}}